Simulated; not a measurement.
{"formula": "MnAuGa", "space_group": "Immm", "property": "relaxed structure and formation energy", "method": {"name": "r²SCAN", "program": "our DFT code", "known_error": "On magnetic metals in our tests, it missed measured formation enthalpies by 0.08 eV per atom and volumes by 2% on average. Its competing phases and elements may have used any of our builds. Put on one zero, their energies agreed within 0.13 meV per atom in nine of ten, but about one magnetic run in fifty ended in another state."}, "notes": ["A learned potential took the relaxation's first steps, and DFT finished it. No distortion of lower symmetry was looked for, except any that an order of spins or orbitals brings, so the crystal may be unstable against one.", "The values with spin–orbit coupling rest on a further run, with no atom moved and the spins started along c. All the others leave it out. In our tests on six compounds, our DFT code and VASP differed by 0.01 eV per atom on average in the coupling's effect on the formation energy.", "The hull is built from a list of measured and predicted phases of these elements, in the same method. Most of those were relaxed by a learned potential and then loosely by DFT, which in a few left the potential's cell as it was.", "In our tests the cohesive energies of 22 transition metals missed by 0.4 eV per atom on average, and a compound carries its elements' errors in proportion.", "The states at the Fermi level are averaged over about 0.1 eV.", "The formation energy is relative to antiferromagnetic δ-Mn (lower in r²SCAN than its usual form), fcc Au and α-Ga.", "Our list of phases has no other structure of this formula, so none was compared.", "r²SCAN can give a metal moments that are too large, or that the real one lacks, and can choose the wrong order.", "r²SCAN's large moments on Mn made several metals' volumes over 5% too large in our tests."], "caution": "Some of these results are doubtful; see the notes after them.", "values": {"formation_energy_eV_per_atom": -0.245, "energy_above_hull_meV_per_atom": 40, "cohesive_energy_eV_per_atom": 3.41, "band_gap_eV": 0.0, "states_at_fermi_level_per_eV_per_atom": 0.25, "unenhanced_sommerfeld_coefficient_mJ_per_K2_per_mol_of_atoms": 0.58, "density_g_per_cm3": 10.94, "volume_Å3_per_atom": 16.27, "magnetic_order": "antiferromagnetic", "kind_of_order_is_decided_in_this_method": true, "net_moment_μB_per_formula_unit": 0.0, "formation_energy_with_spin_orbit_eV_per_atom": -0.263, "band_gap_with_spin_orbit_eV": 0.0, "states_at_fermi_level_with_spin_orbit_per_eV_per_atom": 0.25, "dimensions_of_bonding": 3, "is_polar": false, "nearest_neighbours_Å": {"Au–Ga": 2.53, "Mn–Mn": 2.85}, "neighbours": {"Mn": "2 Mn at 2.85 and 2.88 Å, 6 Au (2 at 2.89 and 4 at 2.96 Å) and 6 Ga (4 at 2.92 and 2 at 2.97 Å)", "Au": "4 Ga (2 at 2.53 and 2 at 2.86 Å), 1 Au at 2.73 Å and 6 Mn (2 at 2.89 and 4 at 2.96 Å)", "Ga": "4 Au (2 at 2.53 and 2 at 2.86 Å), 1 Ga at 2.53 Å and 6 Mn (4 at 2.92 and 2 at 2.97 Å)"}, "lowest_mixture_of_other_formulas": [{"formula": "AuGa2", "space_group": "Fm-3m", "share_of_atoms": 0.5, "formation_energy_eV_per_atom": -0.225, "structure_is_from": "the Materials Project"}, {"formula": "Mn2Au", "space_group": "I4/mmm", "share_of_atoms": 0.5, "formation_energy_eV_per_atom": -0.344, "structure_is_from": "the Materials Project"}], "energy_above_that_mixture_meV_per_atom": 40}, "structure": {"cell": {"a": 4.407, "b": 5.726, "c": 7.738}, "sites": [["Mn", "4g", 0, 0.251, 0], ["Au", "4i", 0, 0, 0.3235], ["Ga", "4j", 0.5, 0, 0.1635]], "relaxed_in": "r²SCAN", "before_relaxation": {"source": "a calculated one from the Alexandria database", "space_group": "Immm", "cell": {"a": 4.402, "b": 5.576, "c": 7.896}, "sites": [["Mn", "4g", 0, 0.2485, 0], ["Au", "4i", 0, 0, 0.3263], ["Ga", "4j", 0.5, 0, 0.1615]]}}, "notes_on_the_results": {"notes": ["In its magnetic order, a distortion strains the crystal by up to 0.4%, which is averaged out in the structure that is given.", "Its electrons could fill whole bands, but these overlap the next by at least 1.31 eV."]}, "run_times": {"relaxation_and_ground_state": ["The learned potential PET-OMat, first guess at the structure, which DFT may not use (6 atoms): 8 s on 4 vCPUs (AMD EPYC).", "Our DFT code, r²SCAN single point, 5 runs (spin-polarised): from 16 s (6 atoms, 96 k-points) to 43 s (12 atoms, 180 k-points, light settings) on 4 vCPUs (Intel Xeon), summing to 2.3 min.", "Our DFT code, r²SCAN single point, 9 runs (spin-polarised): from 8 s (12 atoms, 180 k-points, light settings) to 24 s (12 atoms, 504 k-points) on 16 vCPUs, summing to 2.3 min.", "Our DFT code, r²SCAN relaxation, 5 runs (spin-polarised): from 17 s (6 atoms, 1,008 k-points, 5 steps) to 51 s (12 atoms, 504 k-points, 4 steps) on 16 vCPUs, summing to 2.3 min.", "Our DFT code, r²SCAN single point with band energies (12 atoms, 504 k-points, bands at 331 k-points, spin-polarised): 56 s on 16 vCPUs (Intel Xeon).", "Our DFT code, r²SCAN single point with density of states (12 atoms, 120 k-points, 960-point k-mesh for the density of states, spin-polarised): 18 s on 16 vCPUs (AMD EPYC).", "Our DFT code, r²SCAN+SOC single point with density of states (12 atoms, 120 k-points, 960-point k-mesh for the density of states): 3.5 min on 16 vCPUs (Intel Xeon).", "Together these used 2.7 vCPU-hours."]}}